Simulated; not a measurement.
{"formula": "HoCuS2", "space_group": "Pnma", "property": "surface energy and band edges", "of": {"face": "(1 0 0)", "termination": "CuS, with Ho at 1.24 Å beneath it as cut"}, "method": {"name": "r²SCAN on a slab, with HSE06 for the band edges that are marked so", "program": "our DFT code", "known_error": "In our tests on ten faces, ionisation energies were on average 0.4 eV off in HSE06 and 0.8 in r²SCAN, and up to 1.1 and 1.7 too low (MgO), and seven faces' affinities 0.3 and 0.4 eV off on average, and up to 0.9 and 1.2; the surface energy is untested."}, "notes": ["The cut breaks 16.4 Cu–S (2.40 Å) and 8.2 Ho–S (2.78 Å) bonds per nm², besides 8.2 Cu–Cu (2.75 Å) and 8.2 Ho–Cu (3.34 Å) contacts, for the two new faces together.", "The band edges leave out the 4f levels of Ho, which may really lie in the gap and set the ionisation energy or the affinity.", "The slab is bare and stoichiometric. A learned potential (PET-OMat) chose its cut and starting positions, from which r²SCAN relaxed it, with its middle held. A reconstruction may have been missed.", "The remaining notes are on the crystal's structure and ground state.", "Ho is calculated as trivalent, with its 4f electrons held in the core, so their moment and levels are left out. Its PAW file is pslibrary's, regenerated with an added f projector that was set by agreement with VASP.", "r²SCAN puts Cu's and Ag's filled d levels too high, so such a compound's gap is typically 0.6 to 1.1 eV too narrow, and can close."], "caution": "Some of these results are doubtful; see the notes after them.", "values": {"surface_energy_J_per_m2": 0.66, "ionisation_energy_eV": 6.16, "electron_affinity_eV": 4.28, "ionisation_energy_hse06_eV": 6.78, "electron_affinity_hse06_eV": 4.16, "gap_at_face_eV": 1.88, "tensile_surface_stress_averaged_over_directions_N_per_m": 0.0, "outer_atoms_move_out_from_slab_middle_A": {"Cu": -0.93, "S": 0.24}}, "structure": {"cell": {"a": 13.345, "b": 3.925, "c": 6.225}, "sites": [["Ho", "4c", 0.1342, 0.25, 0.0009], ["Cu", "4c", 0.4562, 0.25, 0.1225], ["S", "4c", 0.2965, 0.25, 0.258], ["S", "4c", 0.4606, 0.25, 0.7452]], "relaxed_in": "r²SCAN", "starting_structure": "a measured one from the Crystallography Open Database", "slab": {"atoms": 32, "thickness_A": 26.7, "surface_cell": {"a": 3.92, "b": 6.23, "gamma": 90.0}}}, "ground_state": {"method": "r²SCAN", "program": "our DFT code", "energy_above_hull_meV_per_atom": 0, "magnetic_order_without_4f_moments": "none"}, "notes_on_the_results": {"notes": ["Relaxing moves Cu atoms by up to 1.4 Å, so the values are of a face that has rearranged, and may no longer end as it was cut.", "Another cut of this face gives 0.63 J/m²."]}, "run_times": {"this_property": ["The learned potential PET-OMat, first guess at the structure, which DFT may not use (16 atoms): 15 s on 4 vCPUs (Intel Xeon).", "The learned potential PET-OMat, screening and relaxations of candidate slabs, 3 runs (at most 128 atoms): from 32 s (1 face) to 6.9 min (13 faces) on 16 vCPUs, summing to 8.4 min.", "Our DFT code, r²SCAN relaxation in a fixed cell, 7 runs (cell with vacuum): from 9 s (16 atoms, 15 k-points, 5 steps) to 89 s (32 atoms, 10 k-points, 6 steps) on 16 vCPUs, summing to 4.1 min.", "Our DFT code, r²SCAN relaxation in a fixed cell (16 atoms, 15 k-points, cell with vacuum, 4 steps): 30 s on 4 vCPUs (AMD EPYC).", "Our DFT code, r²SCAN single point, 11 runs: from 15 s (16 atoms, 8 k-points, cell with vacuum) to 93 s (32 atoms, 24 k-points, cell with vacuum) on 4 vCPUs, summing to 6.9 min.", "Our DFT code, r²SCAN single point, 4 runs (cell with vacuum): from 18 s (32 atoms, 24 k-points) to 30 s (48 atoms, 12 k-points) on 16 vCPUs (AMD EPYC), summing to 96 s.", "Our DFT code, r²SCAN single point with band energies, 4 runs (cell with vacuum): from 30 s (32 atoms, 24 k-points, bands at 26 k-points) to 1.8 min (48 atoms, 12 k-points, bands at 21 k-points) on 16 vCPUs, summing to 4.2 min.", "Our DFT code, r²SCAN single point with band energies, 2 runs (16 atoms, bands at 1 k-point): 13 s (30 k-points) and 13 s (24 k-points) on 4 vCPUs (AMD EPYC).", "Our DFT code, HSE06 single point with band energies (16 atoms, 30 k-points, bands at 4 k-points): 2.2 min on 16 vCPUs (AMD EPYC).", "Our DFT code, HSE06 single point, 4 runs (cell with vacuum): from 1.9 min (16 atoms, 8 k-points) to 9.4 min (32 atoms, 4 k-points) on 16 vCPUs, summing to 22 min.", "Together these used 12 vCPU-hours.", "These runs were for 4 cuts of its faces together."]}}